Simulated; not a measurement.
{"formula": "Sr3Cu2Sb4", "space_group": "C2/m", "property": "relaxed structure and formation energy", "method": {"name": "r²SCAN+rVV10", "program": "dft"}, "notes": ["A learned potential took the relaxation's first steps, and DFT finished it. No distortion of lower symmetry was looked for, except any that an order of spins or orbitals brings, so the crystal may be unstable against one.", "The values with spin–orbit coupling rest on a further run, with no atom moved. All the others leave it out.", "The hull is built from a list of measured and predicted phases of these elements, in the same method. Most of those were relaxed by a learned potential and then loosely by DFT, which in a few left the potential's cell as it was.", "In our tests the cohesive energies of 22 transition metals missed by 0.4 eV per atom on average, and a compound carries its elements' errors in proportion.", "A label such as Sr1 counts that element's sites, in the structure's order.", "The formation energy is relative to fcc Sr (ferromagnetic in r²SCAN+rVV10, unlike the real metal; the moments lower that metal by about 8 meV per Sr atom), fcc Cu and rhombohedral Sb.", "Our list of phases has no other structure of this formula, so none was compared."], "caution": "Some of these results are doubtful; see the notes after them.", "structure": {"cell": {"a": 12.377, "b": 4.563, "c": 9.35, "beta": 104.44}, "sites": [["Sr", "2a", 0, 0, 0], ["Sr", "4i", 0.3534, 0, 0.3365], ["Cu", "4i", 0.3763, 0, 0.7144], ["Sb", "4i", 0.0794, 0, 0.3699], ["Sb", "4i", 0.2876, 0, 0.9288]], "relaxed_in": "r²SCAN+rVV10", "before_relaxation": {"source": "a calculated one from the Alexandria database", "space_group": "C2/m", "cell": {"a": 12.521, "b": 4.607, "c": 9.457, "beta": 104.26}, "sites": [["Sr", "2a", 0, 0, 0], ["Sr", "4i", 0.3496, 0, 0.3357], ["Cu", "4i", 0.3822, 0, 0.7148], ["Sb", "4i", 0.0756, 0, 0.3719], ["Sb", "4i", 0.2884, 0, 0.926]]}}, "values": {"formation_energy_eV_per_atom": -0.741, "energy_above_hull_meV_per_atom": 85, "cohesive_energy_eV_per_atom": 3.55, "band_gap_eV": 0.0, "states_at_fermi_level_per_eV_per_atom": 0.011, "unenhanced_sommerfeld_coefficient_mJ_per_K2_per_mol_of_atoms": 0.03, "density_g_per_cm3": 5.7, "volume_Å3_per_atom": 28.41, "magnetic_order": "none", "formation_energy_with_spin_orbit_eV_per_atom": -0.741, "band_gap_with_spin_orbit_eV": 0.0, "states_at_fermi_level_with_spin_orbit_per_eV_per_atom": 0.011, "dimensions_of_bonding": 3, "is_polar": false, "nearest_neighbours_Å": {"Cu–Sb": 2.51, "Sr–Sb": 3.35, "Sr–Cu": 3.47}, "neighbours": {"Sr1": "8 Sb (2 at 3.35, 4 at 3.42 and 2 at 3.78 Å) and 4 Cu at 3.56 Å", "Sr2": "4 Cu (1 at 3.47, 1 at 3.49 and 2 at 3.58 Å), 8 Sb at 3.48 to 3.69 Å and 1 Sr at 4.12 Å", "Cu": "3 Sb (1 at 2.51 and 2 at 2.52 Å) and 6 Sr at 3.47 to 3.58 Å", "Sb1": "2 Cu at 2.52 Å (130° apart), 6 Sr at 3.35 to 3.56 Å and 1 Sb at 3.49 Å", "Sb2": "1 Cu at 2.51 Å, 2 Sb at 2.91 Å and 6 Sr at 3.42 to 3.78 Å"}, "lowest_mixture_of_other_formulas": [{"formula": "SrCuSb", "space_group": "P6_3/mmc", "share_of_atoms": 0.667, "formation_energy_eV_per_atom": -0.83, "structure_is_from": "the Materials Project"}, {"formula": "SrSb2", "space_group": "P2_1/m", "share_of_atoms": 0.333, "formation_energy_eV_per_atom": -0.818, "structure_is_from": "the Materials Project"}], "energy_above_that_mixture_meV_per_atom": 85}, "notes_on_the_results": {"notes": ["The states at the Fermi level are averaged over about 0.1 eV. The mesh of k-points doesn't resolve so few, so they and the Sommerfeld coefficient are only rough.", "No moments survive from a start with parallel spins.", "It has no gap, as the valence and conduction bands overlap, by at least 0.04 eV.", "With spin–orbit coupling any gap is at most 0.05 eV.", "Its bands, in r²SCAN+rVV10, touch or overlap only slightly, and that functional can close a real gap."], "on_the_method": {"known_error": "On compounds with a large volume per atom in our tests, it missed measured formation enthalpies by 0.06 eV per atom and volumes by 1.7% on average. Its competing phases and elements may have used any of our builds. Put on one zero, their energies agreed within 0.13 meV per atom in nine of ten, but about one magnetic run in fifty ended in another state."}}, "run_times": {"relaxation_and_ground_state": ["The learned potential PET-MAD, first guess at the structure, which DFT may not use (9 atoms): 9 s on 4 vCPUs (AMD EPYC).", "r²SCAN+rVV10 single point, 2 runs (9 atoms): 20 s (144 k-points, light settings) and 22 s (36 k-points, spin-polarised) on 4 vCPUs (Intel Xeon).", "r²SCAN+rVV10 single point, 3 runs (9 atoms): from 6 s (192 k-points) to 10 s (432 k-points) on 16 vCPUs (AMD EPYC), summing to 23 s.", "r²SCAN+rVV10 relaxation, 2 runs (9 atoms): 19 s (432 k-points, 5 steps) and 26 s (162 k-points, 7 steps) on 16 vCPUs.", "r²SCAN+rVV10 single point with band energies, 4 runs (9 atoms, 108 k-points): from 6 s (bands at 28 k-points) to 18 s (bands at 156 k-points) on 16 vCPUs, summing to 37 s.", "r²SCAN+rVV10 single point with density of states (9 atoms, 100 k-points, 800-point k-mesh for the density of states): 18 s on 16 vCPUs (Intel Xeon).", "r²SCAN+rVV10+SOC single point with density of states (9 atoms, 100 k-points, 800-point k-mesh for the density of states): 3.0 min on 16 vCPUs (AMD EPYC).", "r²SCAN+rVV10+SOC single point with band energies (9 atoms, 100 k-points, bands at 10 k-points): 15 s on 16 vCPUs (AMD EPYC).", "Together these used 89 vCPU-minutes."]}}